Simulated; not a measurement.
{"formula": "CuBrCl3", "space_group": "P-1", "property": "electric field gradients and quadrupole couplings", "method": {"name": "r²SCAN+rVV10", "program": "dft", "known_error": "In our tests on 74 crystals, 83 quadrupole couplings of various elements lay typically 10% from the measured ones, and within 25% four times in five, though small ones can be far off."}, "notes": ["The gradients are for atoms at rest. Vzz is the tensor's principal value of largest size. A coupling is the size of eQVzz/h, for the isotope's tabulated quadrupole moment Q (Stone, IAEA, INDC(NDS)-0833, 2021). A site's number counts its element's sites in the structure's order."], "caution": "Some of these results are doubtful; see the notes after them.", "values": {"sites": {"Cu": {"Vzz_1e21_V_per_m2": -14.3, "asymmetry": 0.05, "Vzz_axis": "at 88° to its shortest bond (to Cl)", "isotope": "63Cu", "quadrupole_coupling_size_MHz": 75.8, "highest_NQR_line_MHz": 37.9}, "Br": {"Vzz_1e21_V_per_m2": 90.6, "asymmetry": 0.25, "isotope": "79Br", "quadrupole_coupling_size_MHz": 676, "highest_NQR_line_MHz": 342}, "Cl1": {"Vzz_1e21_V_per_m2": -19.6, "asymmetry": 0.36, "isotope": "35Cl", "quadrupole_coupling_size_MHz": 38.8, "highest_NQR_line_MHz": 19.8}, "Cl2": {"Vzz_1e21_V_per_m2": 27.1, "asymmetry": 0.39, "isotope": "35Cl", "quadrupole_coupling_size_MHz": 53.4, "highest_NQR_line_MHz": 27.4}, "Cl3": {"Vzz_1e21_V_per_m2": 27.4, "asymmetry": 0.1, "isotope": "35Cl", "quadrupole_coupling_size_MHz": 54.2, "highest_NQR_line_MHz": 27.1}}}, "structure": {"cell": {"a": 6.003, "b": 5.589, "c": 8.342, "alpha": 62.68, "beta": 90.79, "gamma": 79.1}, "sites": [["Cu", "2i", 0.2435, 0.4263, 0.1196], ["Br", "2i", 0.0753, 0.8747, 0.4239], ["Cl", "2i", 0.1033, 0.3187, 0.9193], ["Cl", "2i", 0.3577, 0.5248, 0.3225], ["Cl", "2i", 0.4309, 0.8473, 0.8324]], "relaxed_in": "r²SCAN+rVV10", "starting_structure": "a calculated one from the Alexandria database"}, "ground_state": {"method": "r²SCAN+rVV10", "program": "dft", "energy_above_hull_meV_per_atom": 75, "magnetic_order": "none"}, "notes_on_the_results": {"notes": ["By Löwdin's projections, Cu's d orbitals hold 9.39 electrons, and dxy + dx²−y² − (dxz + dyz)/2 − dz² is −0.54, with z along the axis of Vzz. These counts move charge from anions to cations, so they compare only between sites with like neighbours, and to about 0.03 electron. A positive imbalance makes Vzz more positive, but uneven p orbitals, which aren't counted, often outweigh it.", "At Br, Cl1, Cl2 and Cl3, a coarser mesh of k-points may change the gradient by up to a quarter, or by 0.04 × 10²¹ V/m² where it is small.", "The remaining notes are on the crystal's structure and ground state.", "The ground state's bands, in r²SCAN+rVV10, touch or overlap only slightly, and that functional can close a real gap."]}, "run_times": {"this_property": ["r²SCAN+rVV10 single point with electric field gradients, 2 runs (10 atoms): 61 s (840 k-points) and 80 s (1,782 k-points) on 16 vCPUs (Intel Xeon).", "r²SCAN+rVV10 single point (10 atoms, 378 k-points): 45 s on 16 vCPUs (Intel Xeon).", "Together these used 50 vCPU-minutes."]}}